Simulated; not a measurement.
{"formula": "Sr3Ni4Al2", "space_group": "C2/m", "property": "plasma frequency and Fermi velocity", "method": {"name": "r²SCAN", "program": "The DFT code and BoltzTraP2 26.3.1", "known_error": "In our tests on 28 metals, its plasma frequencies missed the measured ones by 13% in the median and were mostly too high, most of all in the magnets Fe and FeSn, at 1.7 and 2.6 times the measured."}, "notes": ["BoltzTraP2 interpolated the bands from 2393 irreducible k-points. The sums over the Fermi surface are at 300 K, without spin–orbit coupling. The plasma frequency is Drude's, unscreened. All electrons are taken to have one mean free path λ, which isn't calculated. Correlations that make electrons heavier are left out."], "values": {"plasma_frequency_eV": 3.52, "rms_fermi_velocity_1e5_m_per_s": 4.12, "resistivity_times_mean_free_path_1e-16_ohm_m2": 17.8, "lowest_plasma_frequency_eV": 1.84, "highest_plasma_frequency_eV": 4.87, "resistivity_times_mean_free_path_along_best_axis_1e-16_ohm_m2": 10.8, "resistivity_times_mean_free_path_along_worst_axis_1e-16_ohm_m2": 49.8}, "structure": {"cell": {"a": 11.029, "b": 4.147, "c": 8.603, "beta": 101.36}, "sites": [["Sr", "2a", 0, 0, 0], ["Sr", "4i", 0.3811, 0, 0.6151], ["Ni", "4i", 0.1049, 0, 0.6642], ["Ni", "4i", 0.2546, 0, 0.9177], ["Al", "4i", 0.3174, 0, 0.2054]], "relaxed_in": "r²SCAN", "starting_structure": "a calculated one from the Alexandria database"}, "ground_state": {"method": "r²SCAN", "program": "dft", "energy_above_hull_meV_per_atom": 112, "magnetic_order": "none"}, "notes_on_the_results": {"notes": ["The plasma frequency is 4.87 eV along b, 3.16 at 19° from the normal to the ab plane and 1.84 at 19° from a, with a root mean square of 3.52. On their own k-mesh, these sums have 0.60 states per eV and atom at the Fermi level.", "The resistivity times λ is 10.8 × 10⁻¹⁶ Ω m² along b, 18.0 at 18° from the normal to the ab plane and 49.8 at 18° from a, with a harmonic mean of 17.8."]}, "run_times": {"this_property": ["r²SCAN single point with band energies, 8 runs (9 atoms, 240 k-points): from 12 s (bands at 320 k-points) to 44 s (bands at 1,197 k-points) on 16 vCPUs, summing to 2.9 min.", "BoltzTraP2, band interpolation and Boltzmann transport, 4 runs (9 atoms, 6 bands): from 2 s (121 irreducible k-points) to 26 s (2,393 irreducible k-points) on 4 vCPUs (AMD EPYC), summing to 36 s.", "Together these used 49 vCPU-minutes."]}}